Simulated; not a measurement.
{"formula": "Ag2CdGeS4", "space_group": "Pmn2_1", "property": "infrared spectrum", "method": {"name": "r²SCAN, from the harmonic vibrations at Γ and the Born charges", "program": "dft", "known_error": "In our tests of r²SCAN on 200 measured infrared and Raman lines of 41 crystals, half of the frequencies were within 1.6% and nine in ten within 7%, soft ones worst, but no intensity was compared with a measurement."}, "notes": ["By symmetry, the optical modes are 10A2, seen in Raman spectra alone; and 13A1 + 9B1 + 13B2, seen in both Raman and infrared spectra.", "The lines are at their harmonic, transverse frequencies. Stability away from Γ wasn't calculated. Only some are described one by one, mostly the strongest. Intensities are areas, averaged over directions and for a mole of the formula as it's written. A relative one has the largest as 100, and is null where symmetry forbids the line. Brackets give the direction of the field that is absorbed. Only the main shares of the kinetic energy are given. A line with no motion named may still stretch bonds.", "The remaining notes are on the crystal's structure and ground state.", "r²SCAN puts Cu's and Ag's filled d levels too high, so such a compound's gap is typically 0.6 to 1.1 eV too narrow, and can close."], "structure": {"cell": {"a": 7.785, "b": 7.102, "c": 6.654}, "sites": [["Ag", "4b", 0.2411, 0.1729, 0], ["Cd", "2a", 0, 0.3583, 0.4805], ["Ge", "2a", 0, 0.6739, 0.9847], ["S", "2a", 0, 0.3818, 0.8652], ["S", "2a", 0, 0.6802, 0.3191], ["S", "4b", 0.2318, 0.8313, 0.8779]], "relaxed_in": "r²SCAN", "starting_structure": "a calculated one from the Materials Project"}, "values": {"infrared_active_lines": 35, "strongest_line_cm-1": 357, "its_intensity_km_per_mol": 359, "total_intensity_km_per_mol": 1905, "highest_polar_longitudinal_frequency_cm-1": 402, "lines": [{"frequency_cm-1": 29, "symmetry": "A2", "relative_intensity": null, "raman_active": true, "kinetic_energy": "Ag 87%"}, {"frequency_cm-1": 130, "symmetry": "B1 (∥ a)", "relative_intensity": 24, "raman_active": true, "kinetic_energy": "S 29%, Cd 28%, Ge 25%"}, {"frequency_cm-1": 221, "symmetry": "A1 (∥ c)", "relative_intensity": 26, "raman_active": true, "kinetic_energy": "S 87%", "motion": "turns GeS₄ groups"}, {"frequency_cm-1": 239, "symmetry": "B1 (∥ a)", "relative_intensity": 43, "raman_active": true, "kinetic_energy": "S 88%", "motion": "turns GeS₄ groups"}, {"frequency_cm-1": 253, "symmetry": "A1 (∥ c)", "relative_intensity": 44, "raman_active": true, "kinetic_energy": "S 81%", "motion": "stretches Cd–S and Ag–S"}, {"frequency_cm-1": 259, "symmetry": "B2 (∥ b)", "relative_intensity": 18, "raman_active": true, "kinetic_energy": "S 87%", "motion": "bends GeS₄ groups"}, {"frequency_cm-1": 357, "symmetry": "B1 (∥ a)", "relative_intensity": 100, "raman_active": true, "kinetic_energy": "S 70%, Ge 30%", "motion": "stretches Ge–S antisymmetrically"}, {"frequency_cm-1": 371, "symmetry": "A1 (∥ c)", "relative_intensity": 45, "raman_active": true, "kinetic_energy": "S 71%, Ge 29%", "motion": "stretches Ge–S antisymmetrically"}, {"frequency_cm-1": 377, "symmetry": "A1 (∥ c)", "relative_intensity": 60, "raman_active": true, "kinetic_energy": "S 71%, Ge 29%", "motion": "stretches Ge–S antisymmetrically"}, {"frequency_cm-1": 385, "symmetry": "B2 (∥ b)", "relative_intensity": 62, "raman_active": true, "kinetic_energy": "S 68%, Ge 32%", "motion": "stretches Ge–S antisymmetrically"}], "all_absorbing_lines_cm-1": [36, 37, 45, 48, 50, 61, 68, 70, 73, 79, 91, 125, 130, 136, 142, 155, 201, 221, 222, 232, 239, 253, 255, 259, 265, 268, 273, 281, 355, 355, 357, 371, 377, 379, 385], "their_relative_intensities": [0, 0, 0, 0, 0, 0, 0, 0, 0, 1, 2, 13, 24, 11, 4, 0, 13, 26, 0, 0, 43, 44, 3, 18, 1, 17, 17, 3, 1, 3, 100, 45, 60, 18, 62]}, "ground_state": {"method": "r²SCAN", "program": "dft", "energy_above_hull_meV_per_atom": 0, "magnetic_order": "none"}, "notes_on_the_results": {"notes": ["The Born charges, as means over directions and each element's atoms, are 1.06 for Ag, 2.28 for Cd, 2.86 for Ge and −1.81 for S."]}, "run_times": {"this_property": ["r²SCAN DFPT Γ-point phonons, permittivity and Born charges with their ground state (16 atoms, 72 k-points, 10×10×10 k-mesh for the field's response in a reduced basis): 13 min on 16 vCPUs (AMD EPYC)."]}}